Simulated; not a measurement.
{"formula": "MnAl2TeO8", "space_group": "Cmmm", "property": "Bader charges", "method": {"name": "r²SCAN+U (U = 1.7 eV on Mn), with Bader's analysis of the density", "program": "our DFT code", "known_error": "In our tests on over 100 crystals, our DFT code's and VASP's mean charges of an element differed by 0.01 e in the median, and by about 0.3 e at most, in perchlorates, where our DFT code's match a calculation with all the electrons."}, "notes": ["Sites are numbered by element in the order of the structure's list, and are given only where an element's atoms differ by 0.05 e or more.", "A Bader charge is not an oxidation state: in a salt it's usually smaller, and in an alloy it also counts how the atoms share the space.", "Our own script averages the atoms' charges, and gives any maximum of the density on a bond between two like atoms of a non-metal or metalloid to those atoms.", "The values leave out spin–orbit coupling.", "The remaining notes are on the crystal's structure and ground state.", "In our tests on oxides, the gap in r²SCAN with a U missed measured ones by 0.5 eV on average, and was about as often too wide as too narrow.", "r²SCAN+U can choose the wrong magnetic order, or give one to a crystal that really has none."], "values": {"mean_charges_e": {"Mn": 2.07, "Al": 2.6, "Te": 3.51, "O": -1.35}, "charges_of_unlike_sites_e": {"O1": -1.42, "O2": -1.44, "O3": -1.26}, "mean_basin_volumes_Å3": {"Mn": 6.6, "Al": 3.2, "Te": 8.2, "O": 11.8}}, "structure": {"cell": {"a": 6.172, "b": 6.412, "c": 5.829}, "sites": [["Mn", "2a", 0, 0, 0], ["Al", "4l", 0, 0.5, 0.2395], ["Te", "2d", 0, 0, 0.5], ["O", "4g", 0.3037, 0, 0], ["O", "4h", 0.3097, 0, 0.5], ["O", "8n", 0, 0.1951, 0.2498]], "relaxed_in": "r²SCAN+U (U = 1.7 eV on Mn)", "starting_structure": "a calculated one from the Alexandria database"}, "ground_state": {"method": "r²SCAN+U", "program": "our DFT code", "energy_above_hull_meV_per_atom": 40, "magnetic_order": "antiferromagnetic"}, "run_times": {"this_property": ["Our DFT code, r²SCAN+U single point with Bader charges (24 atoms, 210 k-points, spin-polarised): 27 s on 16 vCPUs (AMD EPYC)."]}}